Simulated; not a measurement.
{"material": "amorphous Sn₇₇Zn₁₃W₁₀ oxide", "family": "amorphous oxide semiconductors", "design": {"base": "Sn", "second": "Zn", "second_percent": 13, "third": "W", "third_percent": 10, "fourth": null, "fourth_percent": 0}, "nominal_atomic_percent": {"O": 66.33, "Sn": 25.93, "W": 3.37, "Zn": 4.38}, "method": "One cell of this glass, which learned potentials quenched from the melt and DFT then relaxed. One cell's values scatter about the glass's. Springs kept the hot anions from pairing. So fast a quench leaves more disorder than a real glass has, and the composition may really crystallise or unmix. VASP then calculated the cells in r²SCAN+rVV10 at one k-point, without spin. A cell counts as relaxed if no force is over 0.15 eV/Å. A learned potential proposes how the ions follow a strain or a field, and directions in which it slides are pinned. That can leave one cell's modulus a fifth too high. The moduli are Voigt's averages, an upper bound. Neighbours are counted within 1.32 times the cation's usual distance to its three nearest anions, and their means are over the cations. The mean bond length averages each kind of bond's median. The formation energy is from the elements' crystals and molecules, whose runs had their own cutoff and k-meshes, with no correction. The electrons' responses are plain r²SCAN's. The spectrum is of independent electrons on a finer mesh, with the empty bands raised by HSE06's shift. Tauc's line is fitted where α is 30,000 to 200,000 per cm, and no gap is given where it ends well below the cells' lowest transitions. The index is at 633 nm, from ε∞ in a finite field, with that spectrum's dispersion.", "check_against_measurements": {"summary": "Against measurements on dense films and bulk glasses of oxides and oxynitrides, this method's mean error, and its root-mean-square error in a change, were: density 1% low and 5% (45 cases); Young's modulus 18% low and 21% (29 cases); index 1% high and 3% (34 cases); dielectric constant κ 3% low and 37% (76 cases); Tauc gap 13% low and 23% (31 cases, and 1 with no value). Over amorphous materials of all sorts, they were 1% high and 2% for 50 bond lengths, and 1% high and 13% for 53 coordination numbers. No formation energy or thermal conductivity was compared.", "properties": {"density": {"bar": "met", "least_change_taken_as_resolved": "12%"}, "Young's modulus": {"bar": "missed, with an error in a change of 21% (23% among films), against a bar of 11% and 64% for predicting no change", "least_change_taken_as_resolved": "26%"}, "refractive index": {"bar": "missed, with an error in a change of 4.1% among films, against a bar of 3.5% and 19% for predicting no change", "least_change_taken_as_resolved": "7%"}, "dielectric constant κ": {"bar": "missed, with an error in a change of 37% (45% among films), against a bar of 15% and 90% for predicting no change", "least_change_taken_as_resolved": "57%"}, "mean bond length": {"bar": "missed, with an error in a change of 2.7% among films, against a bar of 2% and 22% for predicting no change", "least_change_taken_as_resolved": "4%"}, "mean coordination number": {"bar": "missed, with an error in a change of 13% (15% among films), against a bar of 10% and 69% for predicting no change", "least_change_taken_as_resolved": "17%"}}}, "atoms_in_the_cell": {"O": 65, "Sn": 26, "W": 3, "Zn": 4}, "density_g_per_cm3": 6.473, "youngs_modulus_gpa": 119.604, "mean_coordination": 5.576, "mean_bond_length_angstrom": 2.037, "formation_energy_ev_per_atom": -1.782, "bulk_modulus_gpa": 102.0, "shear_modulus_gpa": 45.84, "failures": [], "structure_from_the_learned_potential": {"cubic_cell_side_angstrom": 10.842, "positions_angstrom": {"O": [[3.035, 4.548, 2.88], [7.231, 4.796, 10.518], [1.794, 0.092, 7.637], [4.781, 0.554, 8.835], [6.854, 5.029, 6.141], [10.46, 0.567, 10.764], [2.392, 6.025, 0.867], [8.984, 5.839, 8.432], [2.57, 1.135, 10.031], [8.316, 9.848, 1.822], [0.464, 5.167, 4.894], [1.5, 5.351, 7.782], [8.571, 2.766, 0.302], [1.955, 9.549, 10.644], [1.132, 7.521, 5.57], [8.807, 5.88, 3.874], [8.947, 7.498, 6.09], [4.849, 9.953, 6.382], [5.933, 2.97, 4.796], [5.795, 10.182, 0.853], [1.477, 2.215, 1.656], [4.87, 4.523, 0.74], [0.254, 2.395, 6.085], [9.98, 5.302, 0.028], [7.033, 1.502, 1.975], [5.378, 0.101, 3.627], [3.4, 0.223, 1.735], [8.919, 3.26, 5.048], [5.296, 1.913, 0.129], [0.79, 7.241, 9.98], [4.721, 2.478, 2.476], [4.754, 8.974, 9.209], [2.829, 2.548, 7.679], [10.389, 9.12, 7.698], [6.238, 6.769, 8.478], [7.343, 10.527, 5.26], [3.897, 6.44, 9.084], [1.941, 2.503, 4.301], [5.442, 7.082, 0.796], [3.985, 1.416, 5.314], [10.721, 7.116, 2.378], [10.331, 3.053, 8.623], [8.159, 7.088, 1.479], [3.784, 6.994, 5.983], [5.64, 5.581, 3.626], [6.221, 7.793, 6.152], [9.32, 0.526, 7.319], [9.999, 9.203, 4.723], [3.621, 7.427, 3.285], [9.998, 1.39, 3.029], [5.11, 3.947, 8.8], [1.429, 10.613, 5.112], [7.842, 3.295, 8.028], [6.227, 1.483, 6.914], [0.741, 9.91, 2.052], [9.782, 8.77, 10.518], [7.949, 0.4, 10.116], [7.142, 8.539, 10.45], [7.74, 4.201, 2.348], [2.657, 8.547, 7.831], [6.309, 8.382, 3.104], [3.539, 4.364, 5.723], [2.198, 3.923, 10.146], [7.771, 9.418, 8.128], [10.833, 4.229, 2.404]], "Sn": [[7.632, 6.509, 7.127], [7.275, 4.387, 4.292], [2.126, 5.907, 9.623], [2.108, 1.444, 6.096], [8.744, 9.567, 6.322], [9.507, 10.314, 9.205], [4.621, 7.786, 7.606], [4.027, 2.397, 9.403], [2.145, 5.72, 5.9], [8.905, 4.078, 9.611], [10.824, 3.109, 4.113], [6.328, 10.193, 9.571], [10.289, 7.096, 4.506], [5.538, 5.721, 10.04], [1.543, 0.484, 0.801], [8.862, 0.971, 1.242], [1.226, 9.257, 6.585], [9.318, 5.507, 1.907], [3.072, 10.193, 9.062], [1.769, 4.09, 1.363], [5.193, 7.369, 4.478], [9.273, 2.47, 6.946], [0.576, 8.334, 0.84], [6.591, 3.26, 0.95], [3.946, 3.214, 4.183], [4.212, 6.024, 2.017]], "W": [[5.68, 0.443, 5.598], [7.115, 8.529, 1.439], [5.086, 0.706, 1.97]], "Zn": [[6.04, 3.482, 7.114], [0.012, 10.609, 3.706], [9.699, 7.078, 9.627], [1.283, 3.408, 8.326]]}}, "structure_relaxed_by_dft": {"cubic_cell_side_angstrom": 10.821, "positions_angstrom": {"O": [[3.026, 4.554, 2.874], [7.213, 4.786, 10.509], [1.764, 0.091, 7.636], [4.762, 0.555, 8.811], [6.851, 5.028, 6.141], [10.449, 0.575, 10.738], [2.366, 6.061, 0.873], [8.964, 5.821, 8.423], [2.555, 1.142, 10.013], [8.304, 9.826, 1.808], [0.458, 5.138, 4.895], [1.497, 5.336, 7.758], [8.554, 2.758, 0.313], [1.969, 9.525, 10.631], [1.14, 7.501, 5.546], [8.781, 5.873, 3.873], [8.952, 7.473, 6.077], [4.82, 9.899, 6.381], [5.919, 2.971, 4.814], [5.777, 10.148, 0.846], [1.495, 2.229, 1.654], [4.843, 4.531, 0.742], [0.24, 2.352, 6.069], [9.978, 5.281, 0.03], [7.023, 1.484, 1.973], [5.358, 0.091, 3.625], [3.396, 0.243, 1.722], [8.895, 3.253, 5.037], [5.298, 1.904, 0.12], [0.783, 7.245, 9.926], [4.744, 2.49, 2.469], [4.742, 8.957, 9.205], [2.834, 2.538, 7.662], [10.371, 9.09, 7.687], [6.226, 6.76, 8.464], [7.319, 10.496, 5.232], [3.888, 6.436, 9.065], [1.94, 2.498, 4.293], [5.43, 7.098, 0.792], [3.983, 1.402, 5.309], [10.702, 7.102, 2.384], [10.307, 3.04, 8.608], [8.139, 7.056, 1.455], [3.794, 6.965, 5.975], [5.622, 5.586, 3.626], [6.233, 7.793, 6.137], [9.295, 0.514, 7.296], [9.986, 9.192, 4.715], [3.603, 7.452, 3.276], [9.988, 1.389, 3.016], [5.098, 3.944, 8.785], [1.461, 10.576, 5.095], [7.812, 3.277, 8.023], [6.218, 1.459, 6.919], [0.745, 9.889, 2.049], [9.773, 8.762, 10.515], [7.94, 0.405, 10.08], [7.143, 8.529, 10.407], [7.71, 4.193, 2.352], [2.653, 8.526, 7.811], [6.31, 8.371, 3.099], [3.539, 4.346, 5.717], [2.197, 3.927, 10.132], [7.749, 9.38, 8.097], [10.802, 4.22, 2.403]], "Sn": [[7.625, 6.511, 7.121], [7.254, 4.389, 4.296], [2.115, 5.906, 9.593], [2.103, 1.436, 6.09], [8.716, 9.541, 6.298], [9.498, 10.286, 9.185], [4.619, 7.783, 7.591], [4.016, 2.394, 9.389], [2.146, 5.704, 5.887], [8.882, 4.064, 9.596], [10.804, 3.103, 4.113], [6.319, 10.18, 9.536], [10.275, 7.074, 4.493], [5.526, 5.721, 10.024], [1.536, 0.491, 0.806], [8.852, 0.96, 1.243], [1.22, 9.231, 6.57], [9.291, 5.491, 1.903], [3.058, 10.174, 9.047], [1.752, 4.109, 1.361], [5.183, 7.384, 4.468], [9.244, 2.46, 6.935], [0.601, 8.301, 0.839], [6.567, 3.256, 0.964], [3.939, 3.207, 4.169], [4.193, 6.041, 2.016]], "W": [[5.656, 0.424, 5.602], [7.095, 8.502, 1.415], [5.094, 0.702, 1.961]], "Zn": [[6.001, 3.479, 7.083], [0.034, 10.593, 3.703], [9.667, 7.073, 9.611], [1.281, 3.391, 8.316]]}}, "run_times": ["melt and quench on the learned potential PET-MAD-S 1.6 (with VASP's single points, to correct its pressure), 6 runs (98 to 102 atoms): 2,292 to 5,121 s each on 16 vCPUs (AMD EPYC, Intel Xeon).", "r²SCAN+rVV10 relaxation in VASP, 6 runs (98 to 102 atoms): 1,046 to 6,077 s each on 16 vCPUs (AMD EPYC, Intel Xeon).", "r²SCAN response to a field in VASP, 4 runs (98 to 102 atoms): 1,346 to 3,863 s each on 16 vCPUs (AMD EPYC, Intel Xeon).", "r²SCAN+rVV10 force constants in VASP, 4 runs (98 to 102 atoms): 1,417 to 2,153 s each on 16 vCPUs (AMD EPYC, Intel Xeon).", "r²SCAN+rVV10 elastic constants in VASP, with no result: 2,990 s on 16 vCPUs (AMD EPYC).", "HSE06 levels in VASP, 4 runs (98 to 102 atoms): 246 to 500 s each on 16 vCPUs (AMD EPYC, Intel Xeon).", "r²SCAN optical spectrum in VASP, 4 runs (98 to 102 atoms): 2,018 to 2,637 s each on 16 vCPUs (AMD EPYC).", "r²SCAN+rVV10 elastic constants in VASP, 5 runs (98 to 102 atoms): 2,307 to 3,503 s each on 16 vCPUs (AMD EPYC).", "r²SCAN response to a field in VASP (again, by damped steps, as the Born charges had missed their sum rule) (100 atoms): 5,042 s on 16 vCPUs (AMD EPYC)."]}